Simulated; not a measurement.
{"formula": "SrMnSbF", "space_group": "P4/nmm", "property": "lattice thermal conductivity", "of": {"temperature_K": 600}, "method": {"name": "the phonons' Boltzmann equation with three-phonon, four-phonon and isotope scattering but none by spins, and wave-like tunnelling between branches, on forces from r²SCAN", "program": "The DFT code, phono3py 4.13 and FourPhonon 1.3, with our own scripts for the force constants", "known_error": "In our tests near 300 K, some in PBEsol, crystals that were too anharmonic for this method or had imaginary modes came out at 0.3 to 4 times the measured value."}, "notes": ["The crystal is taken as perfectly ordered, and any mixing of its elements on one kind of site, as in a solid solution, would usually lower the conductivity, and greatly if their masses differ widely.", "The forces are those of the antiferromagnetic state that was calculated, at 0 K. Heat that the spins carry is left out, and so is their scattering of phonons. That scattering would lower the lattice's part, above all where the spins are disordered. In our test at 300 K, MnF₂, MnO and MnTe, and NiO and Fe₂O₃ with a U, came out at 0.7 to 1.4 times their measured conductivities, but Cr₂O₃ at 3.4 times.", "Wavevectors q are in the reciprocal axes of the conventional cell.", "The values leave out spin–orbit coupling.", "The remaining notes are on the crystal's structure and ground state.", "r²SCAN can choose the wrong magnetic order, or give one to a crystal that really has none."], "caution": "Some of these results are doubtful; see the notes after them.", "structure": {"origin_choice": 2, "cell": {"a": 4.319, "c": 9.483}, "sites": [["Sr", "2c", 0.25, 0.25, 0.3639], ["Mn", "2a", 0.75, 0.25, 0], ["Sb", "2c", 0.25, 0.25, 0.8222], ["F", "2b", 0.75, 0.25, 0.5]], "relaxed_in": "r²SCAN", "starting_structure": "a calculated one from the Materials Project"}, "values": {"conductivity_W_per_m_K": null}, "ground_state": {"method": "r²SCAN", "program": "dft", "energy_above_hull_meV_per_atom": 0, "magnetic_order": "antiferromagnetic"}, "notes_on_the_results": {"notes": ["The conductivity isn't settled, since in displacements as large as thermal motion's at 600 K the cubic forces are 30.8% of the harmonic ones, and we trust force constants of the lattice at rest only up to 30%. Its phonons' widths are on average 4.3% of their frequencies. The fitted force constants give no imaginary phonon.", "The solution itself came to 1.88 W/(m K), as a mean over directions. That and the figures below may be far off, and count as no values. In our tests, crystals that were too anharmonic mostly came out at 0.4 to 0.9 times their measured conductivities, but CuI at 4 times. The force constants were fitted to the forces in 90 randomly displaced supercells, with Born charges found by perturbation theory with PBEsol+U, on the crystal as relaxed in that, with a U of 3.9 eV on Mn.", "By direction, the solution came to 2.09 W/(m K) in the plane of a and b, and 1.46 along c.", "The heat capacity is 1.85 MJ/(m³ K). In displacements as large as classical thermal motion's, the cubic forces are 31% of the harmonic ones. The strongest bonds set that figure, which says little of a loosely held atom. Over all the modes, most of which carry little heat, the phonons' widths are on average 4.3% of their frequencies. Four-phonon collisions make 13% of the scattering of those that carry the heat.", "Half of the heat is carried by phonons below 49 cm⁻¹, and nine tenths below 113, in a spectrum that reaches 338. Half is carried by free paths of over 10 nm, in modes that hold 1.7% of the heat capacity. Half is carried by phonons that are faster than 2.0 km/s, and half by those that live longer than 5.2 ps. These medians follow whichever modes still carry the heat, so more scattering can raise them.", "By frequency, in steps of 20 cm⁻¹ from zero, the shares of the heat are 14, 27, 21, 15, 9, 4, 1, 1, 2 and 1%, with 5% above 200. By branch, counted from the lowest at each wavevector, the first 6 carry 25, 17, 26, 5, 7 and 4%, and the other 18 together 16%.", "These are the 8 modes with the largest shares of the heat on this mesh of 1,183 wavevectors, each with its number of equivalent wavevectors, its frequency, speed and lifetime, and their joint share: branch 3 at q = (1/13, 0, 0), ×4, 25 cm⁻¹, 4.2 km/s, 31 ps, 4.9%; branch 1 at q = (1/13, 0, 1/7), ×8, 16 cm⁻¹, 2.0 km/s, 70 ps, 4.1%; branch 3 at q = (0, 0, 1/7), ×2, 17 cm⁻¹, 3.4 km/s, 91 ps, 3.6%; branch 3 at q = (1/13, 0, 1/7), ×8, 32 cm⁻¹, 4.0 km/s, 8.5 ps, 2.0%; branch 1 at q = (1/13, 0, 0), ×4, 13 cm⁻¹, 2.2 km/s, 47 ps, 2.0%; branch 2 at q = (1/13, 1/13, 0), ×4, 22 cm⁻¹, 2.5 km/s, 39 ps, 1.9%; branch 3 at q = (1/13, 1/13, 0), ×4, 33 cm⁻¹, 3.8 km/s, 14 ps, 1.5%; branch 1 at q = (1/13, 0, 2/7), ×8, 23 cm⁻¹, 2.1 km/s, 30 ps, 1.5%. The modes nearest Γ also stand for the longer waves that the mesh misses, so their shares, and those of the lowest frequencies, depend on the mesh.", "It would be 18% higher without four-phonon scattering, the same with one isotope of each element, and 3% lower by relaxation times, which treat every collision as resisting the flow. Tunnelling between modes gives 7% of it, or 0.12 W/(m K), which is left out of the shares of the heat above. Our own correction for the longest sound waves, which phono3py's mesh samples poorly, gives 10% of the conductivity. In grains of 100 nm, whose walls scatter every phonon, it is 1.50 W/(m K), or 80% as much. Of the heat in those grains, tunnelling aside, half is carried below 56 cm⁻¹ and nine tenths below 144, and the lowest three branches carry 61%. With the bulk crystal's tunnelling, the conductivity within such a grain is 1.70 W/(m K) along a, 1.70 along b and 1.09 along c. Tunnelling isn't calculated again for the mean values without four-phonon scattering, with one isotope of each element and in grains, but is held at 0.12 W/(m K).", "By the fitted force constants, the lowest optical mode at Γ is 73 cm⁻¹, moving the atoms mostly perpendicular to c, with 52% of its kinetic energy on Sr, 22% on Sb and 16% on Mn; and the lowest mode of the waves that double the cell, at Z, is 41 cm⁻¹, moving the atoms mostly perpendicular to c, with 64% of its kinetic energy on Sb and 33% on Mn.", "At 600 K its phonons are strongly damped. Heat then also shifts their frequencies, which is left out, and can change the value by a third or more.", "A separate calculation of its harmonic spectrum, by frozen waves, found no imaginary mode at its own wavevectors.", "The remaining notes are on the crystal's structure and ground state.", "Without a U, the gap in r²SCAN of a compound with moments on an open d shell can be several times too narrow."]}, "run_times": {"this_property": ["Drawing of randomly displaced supercells: 1 s on 4 vCPUs (Intel Xeon).", "r²SCAN single point, 94 runs (spin-polarised): from 12 s (24 atoms, 12 k-points) to 70 s (40 atoms, 3×3×3 k-mesh) on 16 vCPUs (AMD EPYC), summing to 33 min.", "PBEsol+U single point, 2 runs (8 atoms, spin-polarised): 12 s (64 k-points) and 18 s (216 k-points) on 4 vCPUs (AMD EPYC).", "PBEsol+U relaxation (8 atoms, 64 k-points, spin-polarised, 6 steps): 21 s on 4 vCPUs (AMD EPYC).", "PBEsol+U single point with band energies, 2 runs (8 atoms, 216 k-points, spin-polarised): 25 s (bands at 12 k-points) and 33 s (bands at 58 k-points) on 4 vCPUs (AMD EPYC).", "PBEsol+U DFPT permittivity and Born charges with their ground state (8 atoms, 128 k-points, 128-point k-mesh for the field's response in a reduced basis, 576-point k-mesh for the sum of the electric susceptibility, spin-polarised): 2.2 min on 16 vCPUs (AMD EPYC).", "phono3py and FourPhonon, phonon Boltzmann transport with three-phonon scattering and randomly sampled four-phonon processes, after a fit of force constants to given forces (8 atoms, 1,183 three-phonon q-points): 2.1 min on 16 vCPUs (AMD EPYC).", "Together these used 10 vCPU-hours."]}}